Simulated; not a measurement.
{"formula": "Sr4Fe3IrSi4", "space_group": "Pm", "property": "Mössbauer parameters", "of": {"nucleus": "193Ir"}, "method": {"name": "r²SCAN+rVV10", "program": "dft", "known_error": "These runs use the DFT code's usual PAW data, as the ground state did."}, "notes": ["The hyperfine field rests on the calculated magnetic order, leaves out its orbital and dipolar parts, which can be as large, and isn't given as a value. It has hardly been tested at this nucleus, and may be several times off.", "Spin–orbit coupling is left out, which can move the gradients at and beside Ir. In our tests it moved some heavy elements' by next to nothing, and Bi's in Bi₂Se₃ by over half.", "The gradients are those of the magnetic state, whose order, uneven filling of the orbitals or slight distortion can give a site a gradient or an asymmetry that the structure's symmetry forbids.", "The remaining notes are on the crystal's structure and ground state.", "r²SCAN puts the magnetic metals Cr, Fe and Co too low in energy beside many of their compounds, so one that has been made can seem unstable, most of all where that element is among its competing phases.", "r²SCAN+rVV10 can give a metal moments that are too large, or that the real one lacks, and can choose the wrong order."], "values": {"sites": {"Ir": {"isomer_shift_mm_per_s": 0.51, "quadrupole_splitting_mm_per_s": 0.89, "Vzz_1e21_V_per_m2": 5.46, "asymmetry": 0.57, "Vzz_axis": "along c", "contact_hyperfine_field_T": null}}}, "structure": {"cell": {"a": 3.961, "b": 3.993, "c": 18.016, "beta": 90.45}, "sites": [["Sr", "1a", 0, 0, 0], ["Sr", "1a", 0.0204, 0, 0.5006], ["Sr", "1b", 0.494, 0.5, 0.8069], ["Sr", "1b", 0.5102, 0.5, 0.3053], ["Fe", "1a", 0.484, 0, 0.6525], ["Fe", "1a", 0.505, 0, 0.1502], ["Fe", "1b", 0.0308, 0.5, 0.6552], ["Ir", "1b", 0.0055, 0.5, 0.1523], ["Si", "1a", 0.0075, 0, 0.2231], ["Si", "1a", 0.9863, 0, 0.7263], ["Si", "1b", 0.5031, 0.5, 0.0801], ["Si", "1b", 0.5292, 0.5, 0.5818]], "relaxed_in": "r²SCAN+rVV10", "starting_structure": "a calculated one, made by putting other elements into a structure from the Materials Project or the Crystallography Open Database and relaxing it with the learned potential PET-OMat"}, "ground_state": {"method": "r²SCAN+rVV10", "program": "dft", "energy_above_hull_meV_per_atom": 114, "magnetic_order": "antiferromagnetic"}, "notes_on_the_results": {"notes": ["The parameters are for atoms at rest. Velocities are for the γ ray of 73 keV. The splitting has the sign of eQVzz, for the ground level's tabulated quadrupole moment Q of +751 mb (Stone, IAEA, INDC(NDS)-0833, 2021).", "At Ir the calculation gives a contact hyperfine field of size 1.0 T.", "By Löwdin's projections in the DFT code, Ir's d orbitals hold 8.11 electrons, and dxy + dx²−y² − (dxz + dyz)/2 − dz² is −0.09, with z along the axis of Vzz. These counts move charge from anions to cations, so they compare only between sites with like neighbours, and to about 0.03 electron. A positive imbalance makes Vzz more positive, but uneven p orbitals, which aren't counted, often outweigh it.", "The isomer shift is against Ir metal, from the density at the nucleus by a straight line that is fitted to the measured shifts of 7 sites. So few sites make the known error itself unsure, and five of them are complex ions, which we calculated in salts of our own choice.", "The remaining notes are on the crystal's structure and ground state.", "The crystal's relaxation began in space group P-4m2 with 12 atoms in the primitive cell, and didn't keep that symmetry."]}, "run_times": {"this_property": ["r²SCAN+rVV10 single point with electric field gradients (24 atoms, 336 k-points, spin-polarised): 2.6 min on 16 vCPUs (AMD EPYC).", "r²SCAN+rVV10 single point with electric field gradients on a coarser k-mesh as a check (24 atoms, 160 k-points, spin-polarised): 2.5 min on 16 vCPUs (Intel Xeon).", "r²SCAN+rVV10 single point (24 atoms, 160 k-points, spin-polarised): 3.3 min on 16 vCPUs (AMD EPYC).", "Together these used 2.2 vCPU-hours."]}}